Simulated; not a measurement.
{"material": "Sr(001) on C(111) (diamond structure)", "family": "metal films on covalent crystals", "design": {"metal": "Sr(001)", "substrate": "diamond(111)"}, "interface": "Sr(001) on C(111) (diamond structure)", "metal_structure": "fcc", "model": "A clean film on a clean face, at 0 K. It is strained to a common cell with at least six of its atoms to a layer, and never to a smaller one or a multiple of that, even where the two lattices match, so it usually meets the face at many different sites. The work of adhesion is the work to part them, or twice the metal's surface energy if that is less. The contact angle follows from it by the Young–Dupré equation.", "method": "r²SCAN+rVV10 with PAW at 450 eV, in the DFT code. The learned potential PET-MAD searched for the face's reconstruction and the film's placing, and DFT relaxed the lowest that it found, with the ceramic's lower half held and the film's outer layers rigid. There is no dipole correction. The ceramic's surface energy is for a slab 32 Å thick, with four times the layers of the one under the film and all its atoms free, by r²SCAN+rVV10, with its own PAW datasets and a smooth cutoff centred on 450 eV, with a dipole correction and 0.05 eV of smearing. A slab half as thick gives the same within 1%. Each material's crystal, the ceramic's surface energy, the metal's and an insulator's band edges were calculated once beforehand, and aren't among this design's timed runs. The crystals and edges are from the DFT code, and a surface energy whose method isn't given above is from the DFT code.", "check_against_measurements": {"summary": "This method failed its check. The work of adhesion was compared with published wetting, mostly read at second hand. Nearly all is of liquid drops, whose works were divided by 0.78, the median ratio of the liquids' measured tensions to the calculated surface energies. On 27 pairs, changes were 0.65 J/m² off, where 0.45 was allowed and predicting none gives 0.61, and the values were 0.7 J/m² too high on average, perhaps because the measured faces were oxidised. Changes of metal on one crystal were 0.44 off, against 0.70, and changes of crystal 0.92, against 0.36. The angle was not scored, and the height and the barrier are unchecked. Only six of the listed crystals were compared, and no film of Sb, Bi or a compound.", "properties": {}}, "caution": "Some of these results are doubtful; see the notes after them.", "work_of_adhesion_J_per_m2": 0.84, "work_to_part_J_per_m2": 1.34, "work_to_part_before_sides_relax_J_per_m2": 1.43, "work_to_part_by_PET_MAD_J_per_m2": 1.07, "given_back_as_sides_relax_J_per_m2": {"film": 0.04, "ceramic": 0.05}, "contact_angle_degrees": 0, "metal_surface_energy_J_per_m2": 0.42, "ceramic_surface_energy_mean_of_both_faces_J_per_m2": 4.15, "first_layer_above_highest_ceramic_atom_angstrom": 2.33, "first_layer_to_nearest_ceramic_atom": {"Sr–C": {"least_angstrom": 2.72, "mean_angstrom": 2.76, "film_atoms": 6, "film_atoms_near_the_least": 6, "near_means_within_angstrom": 0.35}}, "in_the_top_angstrom_of_a_cell_of_the_bare_face": "4 C", "area_angstrom2": 109.6, "film_principal_strains": [0.016, -0.0224], "angle_as_laid_between_film_shortest_in_plane_bond_and_face_shortest_repeat_degrees": 30.0, "k_mesh": [3, 2, 1], "electron_barrier_with_HSE06_edges_eV": 3.58, "ceramic_HSE06_gap_on_its_mesh_eV": 5.34, "barrier_range_over_the_middle_atoms_eV": 0.4, "barrier_definition": "The bulk's HSE06 conduction edge, lined up on the electrostatic potential at the slab's middle atoms, less the slab's r²SCAN+rVV10 Fermi level. The range is the span of those atoms' line-ups. That span is between single sites of a thin, relaxed slab, and isn't the mean's error. In 173 test designs the innermost atoms alone moved the mean by at most about 0.25 eV.", "bulk_HSE06_and_r2SCAN_edges_seconds_on_16_CPUs": 7, "structure_relaxed_by_PET_MAD": {"cell_angstrom": [[7.548, 4.358, 0.0], [-2.516, 13.073, 0.0], [0.0, 0.0, 29.864]], "elements": ["C", "C", "C", "C", "C", "C", "C", "C", "C", "C", "C", "C", "C", "C", "C", "C", "C", "C", "C", "C", "C", "C", "C", "C", "C", "C", "C", "C", "C", "C", "C", "C", "C", "C", "C", "C", "C", "C", "C", "C", "C", "C", "C", "C", "C", "C", "C", "C", "C", "C", "C", "C", "C", "C", "C", "C", "C", "C", "C", "C", "C", "C", "C", "C", "C", "C", "C", "C", "C", "C", "C", "C", "C", "C", "C", "C", "C", "C", "C", "C", "C", "C", "C", "C", "C", "C", "C", "C", "C", "C", "C", "C", "C", "C", "C", "C", "C", "C", "C", "C", "C", "C", "C", "C", "C", "C", "C", "C", "C", "C", "C", "C", "C", "C", "C", "C", "C", "C", "C", "C", "C", "C", "C", "C", "C", "C", "C", "C", "C", "C", "C", "C", "C", "C", "C", "C", "C", "C", "C", "C", "C", "C", "C", "C", "C", "C", "C", "C", "C", "C", "C", "C", "C", "C", "C", "C", "C", "C", "C", "C", "Sr", "Sr", "Sr", "Sr", "Sr", "Sr", "Sr", "Sr", "Sr", "Sr", "Sr", "Sr", "Sr", "Sr", "Sr", "Sr", "Sr", "Sr", "Sr", "Sr", "Sr", "Sr", "Sr", "Sr"], "positions_angstrom": [[1.83, 7.659, 5.502], [3.088, 9.838, 5.502], [4.346, 12.017, 5.502], [5.604, 14.196, 5.502], [-0.686, 12.017, 5.502], [0.572, 14.196, 5.502], [4.346, 3.302, 5.502], [5.604, 5.48, 5.502], [6.862, 7.659, 5.502], [0.572, 5.48, 5.502], [4.442, 7.604, 6.195], [5.7, 9.783, 6.195], [-0.59, 7.604, 6.195], [0.668, 9.783, 6.195], [1.926, 11.962, 6.195], [3.184, 14.141, 6.195], [4.442, 16.32, 6.195], [0.668, 1.068, 6.195], [1.926, 3.247, 6.195], [3.184, 5.425, 6.195], [0.605, 6.915, 5.5], [1.863, 9.094, 5.5], [3.121, 11.272, 5.5], [4.379, 13.451, 5.5], [-1.911, 11.272, 5.5], [-0.653, 13.451, 5.5], [3.121, 2.557, 5.5], [4.379, 4.736, 5.5], [5.637, 6.915, 5.5], [-0.653, 4.736, 5.5], [3.016, 6.975, 6.2], [4.274, 9.154, 6.2], [5.532, 11.333, 6.2], [-0.758, 9.154, 6.2], [0.5, 11.333, 6.2], [1.758, 13.512, 6.2], [3.016, 15.691, 6.2], [6.79, 4.796, 6.2], [0.5, 2.618, 6.2], [1.758, 4.796, 6.2], [-0.063, 7.299, 7.734], [1.195, 9.478, 7.734], [2.453, 11.657, 7.734], [3.711, 13.836, 7.734], [4.969, 16.015, 7.734], [1.195, 0.762, 7.734], [2.453, 2.941, 7.734], [3.711, 5.12, 7.734], [4.969, 7.299, 7.734], [6.227, 9.478, 7.734], [2.553, 7.242, 7.754], [3.811, 9.421, 7.754], [5.069, 11.6, 7.754], [-1.221, 9.421, 7.754], [0.037, 11.6, 7.754], [1.295, 13.778, 7.754], [2.553, 15.957, 7.754], [6.327, 5.063, 7.754], [0.037, 2.884, 7.754], [1.295, 5.063, 7.754], [-1.258, 6.537, 8.259], [-0.0, 8.715, 8.259], [1.258, 10.894, 8.259], [2.516, 13.073, 8.259], [3.774, 15.252, 8.259], [0.0, 0.0, 8.259], [1.258, 2.179, 8.259], [2.516, 4.358, 8.259], [3.774, 6.537, 8.259], [5.032, 8.715, 8.259], [1.258, 6.537, 8.259], [2.516, 8.715, 8.259], [3.774, 10.894, 8.259], [5.032, 13.073, 8.259], [-1.258, 10.894, 8.259], [-0.0, 13.073, 8.259], [3.774, 2.179, 8.259], [5.032, 4.358, 8.259], [6.29, 6.537, 8.259], [-0.0, 4.358, 8.259], [-1.262, 6.538, 9.913], [-0.003, 8.717, 9.912], [1.255, 10.898, 9.911], [2.514, 13.075, 9.911], [3.77, 15.254, 9.913], [-0.003, 0.002, 9.912], [1.255, 2.181, 9.912], [2.513, 4.359, 9.912], [3.77, 6.54, 9.913], [5.029, 8.717, 9.911], [1.249, 6.542, 9.745], [2.506, 8.722, 9.744], [3.766, 10.898, 9.743], [5.024, 13.078, 9.743], [-1.267, 10.9, 9.742], [-0.009, 13.08, 9.741], [3.766, 2.184, 9.745], [5.023, 4.363, 9.745], [6.281, 6.541, 9.743], [-0.008, 4.363, 9.741], [1.308, 7.961, 10.314], [2.567, 10.14, 10.313], [3.828, 12.315, 10.31], [5.083, 14.497, 10.311], [-1.206, 12.318, 10.311], [0.052, 14.497, 10.312], [3.826, 3.601, 10.313], [5.081, 5.782, 10.314], [6.344, 7.958, 10.31], [0.05, 5.782, 10.312], [3.722, 8.021, 10.336], [4.982, 10.196, 10.337], [-1.308, 8.018, 10.338], [-0.05, 10.198, 10.334], [1.205, 12.379, 10.334], [2.468, 14.554, 10.339], [6.24, 3.662, 10.338], [-0.051, 1.481, 10.337], [1.207, 3.662, 10.336], [2.466, 5.84, 10.337], [0.639, 8.348, 12.631], [1.895, 10.536, 12.605], [3.156, 12.705, 12.59], [4.416, 14.878, 12.635], [-1.872, 12.699, 12.605], [1.898, 1.815, 12.616], [3.154, 3.991, 12.617], [4.41, 6.171, 12.617], [5.671, 8.345, 12.584], [-0.621, 6.163, 12.632], [3.237, 8.301, 11.859], [4.494, 10.477, 11.865], [5.75, 12.655, 11.858], [-0.531, 10.48, 11.846], [0.721, 12.659, 11.856], [1.979, 14.836, 11.869], [5.753, 3.94, 11.861], [7.014, 6.12, 11.856], [0.719, 3.942, 11.859], [1.981, 6.121, 11.856], [-0.619, 7.622, 12.615], [0.644, 9.805, 12.617], [1.902, 11.975, 12.571], [3.163, 14.147, 12.599], [4.422, 16.331, 12.608], [0.645, 1.08, 12.612], [1.9, 3.263, 12.584], [3.156, 5.441, 12.62], [4.416, 7.618, 12.588], [5.674, 9.787, 12.598], [1.818, 7.671, 11.854], [3.075, 9.846, 11.861], [4.332, 12.023, 11.85], [5.585, 14.204, 11.841], [-0.696, 12.026, 11.851], [0.558, 14.204, 11.855], [4.332, 3.31, 11.857], [5.588, 5.489, 11.857], [6.85, 7.666, 11.85], [0.553, 5.487, 11.846], [4.231, 17.922, 14.934], [8.017, 20.122, 15.077], [6.134, 23.847, 14.771], [3.835, 27.343, 14.731], [2.321, 21.65, 15.152], [7.596, 29.539, 15.193], [3.433, 15.036, 18.209], [7.15, 17.194, 18.207], [5.173, 20.9, 18.22], [3.131, 24.551, 18.194], [8.931, 23.056, 18.217], [6.835, 26.677, 18.208], [4.305, 17.971, 21.332], [8.079, 20.15, 21.332], [5.982, 23.781, 21.332], [3.886, 27.412, 21.332], [2.208, 21.602, 21.332], [7.66, 29.591, 21.332], [3.466, 15.065, 24.364], [7.24, 17.244, 24.364], [5.144, 20.876, 24.364], [3.047, 24.507, 24.364], [8.918, 23.055, 24.364], [6.821, 26.686, 24.364]]}, "structure_relaxed_by_DFT": {"cell_angstrom": [[7.548, 4.358, 0.0], [-2.516, 13.073, 0.0], [0.0, 0.0, 29.864]], "elements": ["C", "C", "C", "C", "C", "C", "C", "C", "C", "C", "C", "C", "C", "C", "C", "C", "C", "C", "C", "C", "C", "C", "C", "C", "C", "C", "C", "C", "C", "C", "C", "C", "C", "C", "C", "C", "C", "C", "C", "C", "C", "C", "C", "C", "C", "C", "C", "C", "C", "C", "C", "C", "C", "C", "C", "C", "C", "C", "C", "C", "C", "C", "C", "C", "C", "C", "C", "C", "C", "C", "C", "C", "C", "C", "C", "C", "C", "C", "C", "C", "C", "C", "C", "C", "C", "C", "C", "C", "C", "C", "C", "C", "C", "C", "C", "C", "C", "C", "C", "C", "C", "C", "C", "C", "C", "C", "C", "C", "C", "C", "C", "C", "C", "C", "C", "C", "C", "C", "C", "C", "C", "C", "C", "C", "C", "C", "C", "C", "C", "C", "C", "C", "C", "C", "C", "C", "C", "C", "C", "C", "C", "C", "C", "C", "C", "C", "C", "C", "C", "C", "C", "C", "C", "C", "C", "C", "C", "C", "C", "C", "Sr", "Sr", "Sr", "Sr", "Sr", "Sr", "Sr", "Sr", "Sr", "Sr", "Sr", "Sr", "Sr", "Sr", "Sr", "Sr", "Sr", "Sr", "Sr", "Sr", "Sr", "Sr", "Sr", "Sr"], "positions_angstrom": [[1.83, 7.659, 5.502], [3.088, 9.838, 5.502], [4.346, 12.017, 5.502], [5.604, 14.196, 5.502], [-0.686, 12.017, 5.502], [0.572, 14.196, 5.502], [4.346, 3.302, 5.502], [5.604, 5.48, 5.502], [6.862, 7.659, 5.502], [0.572, 5.48, 5.502], [4.442, 7.604, 6.195], [5.7, 9.783, 6.195], [-0.59, 7.604, 6.195], [0.668, 9.783, 6.195], [1.926, 11.962, 6.195], [3.184, 14.141, 6.195], [4.442, 16.32, 6.195], [0.668, 1.068, 6.195], [1.926, 3.247, 6.195], [3.184, 5.425, 6.195], [0.605, 6.915, 5.5], [1.863, 9.094, 5.5], [3.121, 11.272, 5.5], [4.379, 13.451, 5.5], [-1.911, 11.272, 5.5], [-0.653, 13.451, 5.5], [3.121, 2.557, 5.5], [4.379, 4.736, 5.5], [5.637, 6.915, 5.5], [-0.653, 4.736, 5.5], [3.016, 6.975, 6.2], [4.274, 9.154, 6.2], [5.532, 11.333, 6.2], [-0.758, 9.154, 6.2], [0.5, 11.333, 6.2], [1.758, 13.512, 6.2], [3.016, 15.691, 6.2], [6.79, 4.796, 6.2], [0.5, 2.618, 6.2], [1.758, 4.796, 6.2], [-0.063, 7.299, 7.734], [1.195, 9.478, 7.734], [2.453, 11.657, 7.734], [3.711, 13.836, 7.734], [4.969, 16.015, 7.734], [1.195, 0.762, 7.734], [2.453, 2.941, 7.734], [3.711, 5.12, 7.734], [4.969, 7.299, 7.734], [6.227, 9.478, 7.734], [2.553, 7.242, 7.754], [3.811, 9.421, 7.754], [5.069, 11.6, 7.754], [-1.221, 9.421, 7.754], [0.037, 11.6, 7.754], [1.295, 13.778, 7.754], [2.553, 15.957, 7.754], [6.327, 5.063, 7.754], [0.037, 2.884, 7.754], [1.295, 5.063, 7.754], [-1.258, 6.537, 8.259], [0.0, 8.715, 8.259], [1.258, 10.894, 8.259], [2.516, 13.073, 8.259], [3.774, 15.252, 8.259], [0.0, 0.0, 8.259], [1.258, 2.179, 8.259], [2.516, 4.358, 8.259], [3.774, 6.537, 8.259], [5.032, 8.715, 8.259], [1.258, 6.537, 8.259], [2.516, 8.715, 8.259], [3.774, 10.894, 8.259], [5.032, 13.073, 8.259], [-1.258, 10.894, 8.259], [-0.0, 13.073, 8.259], [3.774, 2.179, 8.259], [5.032, 4.358, 8.259], [6.29, 6.537, 8.259], [0.0, 4.358, 8.259], [-1.259, 6.537, 9.908], [-0.001, 8.716, 9.908], [1.256, 10.897, 9.906], [2.516, 13.074, 9.907], [3.773, 15.253, 9.91], [-0.001, 0.0, 9.908], [1.256, 2.18, 9.907], [2.514, 4.358, 9.909], [3.772, 6.539, 9.909], [5.031, 8.716, 9.907], [1.251, 6.541, 9.74], [2.509, 8.72, 9.74], [3.768, 10.897, 9.74], [5.026, 13.076, 9.738], [-1.264, 10.899, 9.737], [-0.006, 13.079, 9.737], [3.769, 2.183, 9.743], [5.026, 4.361, 9.742], [6.284, 6.539, 9.74], [-0.006, 4.362, 9.737], [1.312, 7.958, 10.316], [2.57, 10.137, 10.317], [3.832, 12.312, 10.314], [5.088, 14.494, 10.311], [-1.201, 12.315, 10.312], [0.056, 14.495, 10.316], [3.83, 3.599, 10.318], [5.086, 5.779, 10.317], [6.348, 7.955, 10.311], [0.055, 5.78, 10.312], [3.722, 8.02, 10.341], [4.983, 10.196, 10.342], [-1.306, 8.017, 10.34], [-0.049, 10.196, 10.337], [1.206, 12.379, 10.337], [2.469, 14.554, 10.344], [6.241, 3.66, 10.344], [-0.05, 1.48, 10.34], [1.206, 3.662, 10.338], [2.467, 5.839, 10.34], [0.638, 8.348, 12.619], [1.899, 10.537, 12.593], [3.158, 12.706, 12.577], [4.414, 14.876, 12.619], [-1.872, 12.701, 12.582], [1.898, 1.817, 12.599], [3.149, 3.988, 12.603], [4.41, 6.171, 12.608], [5.671, 8.347, 12.554], [-0.62, 6.162, 12.618], [3.248, 8.294, 11.853], [4.508, 10.47, 11.855], [5.766, 12.645, 11.849], [-0.515, 10.474, 11.84], [0.732, 12.652, 11.847], [1.993, 14.828, 11.86], [5.766, 3.932, 11.857], [7.027, 6.113, 11.85], [0.731, 3.933, 11.847], [1.996, 6.113, 11.847], [-0.605, 7.614, 12.619], [0.658, 9.8, 12.626], [1.917, 11.967, 12.564], [3.176, 14.139, 12.602], [4.439, 16.325, 12.613], [0.658, 1.071, 12.612], [1.912, 3.254, 12.575], [3.172, 5.435, 12.627], [4.431, 7.61, 12.596], [5.687, 9.777, 12.598], [1.821, 7.67, 11.845], [3.08, 9.844, 11.851], [4.341, 12.02, 11.843], [5.589, 14.201, 11.832], [-0.691, 12.024, 11.841], [0.563, 14.201, 11.846], [4.339, 3.306, 11.851], [5.594, 5.486, 11.852], [6.857, 7.662, 11.84], [0.556, 5.484, 11.836], [4.257, 17.948, 14.913], [8.013, 20.06, 15.08], [6.204, 23.848, 14.687], [3.789, 27.262, 14.658], [2.37, 21.725, 15.166], [7.539, 29.486, 15.214], [3.415, 14.992, 18.164], [7.132, 17.166, 18.16], [5.214, 20.92, 18.161], [3.12, 24.545, 18.161], [8.964, 23.058, 18.17], [6.815, 26.651, 18.174], [4.308, 17.965, 21.286], [8.082, 20.144, 21.286], [5.986, 23.775, 21.286], [3.889, 27.406, 21.286], [2.212, 21.596, 21.286], [7.663, 29.585, 21.286], [3.47, 15.059, 24.318], [7.243, 17.238, 24.318], [5.147, 20.87, 24.318], [3.05, 24.501, 24.318], [8.921, 23.049, 24.318], [6.824, 26.68, 24.318]]}, "work_of_adhesion_is_capped": "The calculated work to part is larger than the metal's own work of cohesion, so the work of adhesion is the latter. The work to part is the interface's, and a margin of under about 0.1 J/m² doesn't settle which would break first.", "notes_on_the_results": {"warnings": ["The film lies on a thinner slab than the surface energy is for, and wasn't tried on a thicker one."]}, "run_times": ["search of a film's placings with PET-MAD (184 atoms): 176 s on 16 vCPUs (Intel Xeon).", "r²SCAN+rVV10 relaxation of a slab, 5 runs (24 to 184 atoms): 17 to 348 s each on 16 vCPUs (AMD EPYC, Intel Xeon).", "r²SCAN+rVV10 levels of a slab (184 atoms): 53 s on 16 vCPUs (AMD EPYC)."]}